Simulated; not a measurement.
{"formula": "Cd4SeS3", "space_group": "R3m", "property": "relaxed structure and formation energy", "method": {"name": "r²SCAN+rVV10", "program": "dft", "known_error": "On compounds with a large volume per atom in our tests, it missed measured formation enthalpies by 0.06 eV per atom and volumes by 1.7% on average. Its competing phases and elements may have used one too. Put on one zero, their energies agreed within 0.13 meV per atom in nine of ten, but about one magnetic run in fifty ended in another state."}, "notes": ["A learned potential took the relaxation's first steps, and DFT finished it. No distortion of lower symmetry was looked for, except any that an order of spins or orbitals brings, so the crystal may be unstable against one.", "The hull is built from a list of measured and predicted phases of these elements, in the same method. Most of those were relaxed by a learned potential and then loosely by DFT, which in a few left the potential's cell as it was.", "A label such as Cd1 counts that element's sites, in the structure's order.", "The formation energy is relative to hcp Cd, trigonal Se and orthorhombic S₈.", "The gap in r²SCAN+rVV10 is typically 20 to 30% too narrow, by our tests."], "values": {"formation_energy_eV_per_atom": -0.764, "energy_above_hull_meV_per_atom": 7, "cohesive_energy_eV_per_atom": 2.92, "band_gap_eV": 1.16, "gap_is_direct": true, "least_direct_gap_eV": 1.16, "density_g_per_cm3": 5.02, "volume_Å3_per_atom": 25.84, "magnetic_order": "none", "dimensions_of_bonding": 3, "is_polar": true, "nearest_neighbours_Å": {"Cd–S": 2.53, "Cd–Se": 2.61}, "neighbours": {"Cd1": "1 S at 2.53 Å and 3 Se at 2.61 Å [CdSSe₃ tetrahedron, angles 106 to 112°]", "Cd2": "3 S at 2.55 Å and 1 Se at 2.64 Å [CdS₃Se tetrahedron]", "Cd3 and Cd4": "4 S at 2.54 to 2.55 Å [CdS₄ tetrahedron]", "Se": "4 Cd (3 at 2.61 and 1 at 2.64 Å)", "S1, S2 and S3": "4 Cd at 2.53 to 2.55 Å"}, "lowest_mixture_of_other_formulas": [{"formula": "CdS", "space_group": "P6_3mc", "share_of_atoms": 0.75, "formation_energy_eV_per_atom": -0.786, "structure_is_from": "the Materials Project"}, {"formula": "CdSe", "space_group": "P6_3mc", "share_of_atoms": 0.25, "formation_energy_eV_per_atom": -0.726, "structure_is_from": "the Materials Project"}], "energy_above_that_mixture_meV_per_atom": 7}, "structure": {"cell": {"a": 4.179, "c": 40.993}, "sites": [["Cd", "3a", 0, 0, 0], ["Cd", "3a", 0, 0, 0.2447], ["Cd", "3a", 0, 0, 0.4964], ["Cd", "3a", 0, 0, 0.7481], ["Se", "3a", 0, 0, 0.3091], ["S", "3a", 0, 0, 0.0617], ["S", "3a", 0, 0, 0.5582], ["S", "3a", 0, 0, 0.8099]], "relaxed_in": "r²SCAN+rVV10", "before_relaxation": {"source": "a calculated one from the Alexandria database", "space_group": "R3m", "cell": {"a": 4.235, "c": 41.562}, "sites": [["Cd", "3a", 0, 0, 0], ["Cd", "3a", 0, 0, 0.2447], ["Cd", "3a", 0, 0, 0.4964], ["Cd", "3a", 0, 0, 0.7482], ["Se", "3a", 0, 0, 0.3091], ["S", "3a", 0, 0, 0.0617], ["S", "3a", 0, 0, 0.5582], ["S", "3a", 0, 0, 0.81]]}}, "notes_on_the_results": {"notes": ["Through its 3 Se and 1 S, Cd1 shares corners with 12 Cd (Cd–S/Se–Cd 106 to 112°). Through its 1 Se and 3 S, Cd2 shares corners with 12 Cd (Cd–S/Se–Cd 109 to 112°). Through their 4 S, Cd3 and Cd4 each share corners with 12 Cd (Cd–S–Cd 109 to 110°).", "Another structure of this formula, one from Alexandria in space group Pmn2_1, lies 5 meV per atom below the crystal. That structure has a formation energy of −0.769 eV per atom and 25.7 Å³ per atom, and is listed with 16 atoms in its primitive cell. On its own mesh of k-points, that structure's gap is 1.5 eV in r²SCAN+rVV10.", "No moments survive from a start with parallel spins.", "The band gap is direct, at Γ."]}, "run_times": {"relaxation_and_ground_state": ["The learned potential PET-MAD, first guess at the structure, which DFT may not use (8 atoms): 11 s on 4 vCPUs (AMD EPYC).", "r²SCAN+rVV10 single point, 2 runs (8 atoms): 9 s (64 k-points, spin-polarised) and 9 s (196 k-points) on 4 vCPUs (AMD EPYC).", "r²SCAN+rVV10 relaxation (8 atoms, 64 k-points, 5 steps): 10 s on 4 vCPUs (AMD EPYC).", "r²SCAN+rVV10 single point with band energies, 2 runs (8 atoms, 64 k-points): 7 s (bands at 7 k-points) and 12 s (bands at 41 k-points) on 4 vCPUs (AMD EPYC).", "Together these used 3.9 vCPU-minutes."]}}